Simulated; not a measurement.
{"formula": "RhGeSbO6", "space_group": "P-31c", "property": "spin–orbit splittings at the band edges", "method": {"name": "r²SCAN with spin–orbit coupling", "program": "dft", "known_error": "In our tests on 11 semiconductors with no atom heavier than tellurium, r²SCAN's split-off energies were typically 5% under the measured ones (in Carrier and Wei, arXiv:cond-mat/0403409), while its gaps are usually too narrow, and its spin splittings have had only one test against measurement (Sakano et al., arXiv:1205.3005)."}, "notes": ["The bands, and so the gap, were made self-consistent with spin–orbit coupling, with no atom moved.", "The crystal has an inversion, which with time reversal keeps every level twofold, so no band's spins are split.", "Coordinates of k are in the reciprocal axes of the conventional cell.", "The remaining notes are on the crystal's structure and ground state.", "In our tests on compounds of Rh, Ir, Pd, Pt or Au with oxygen or a halogen, the gap in r²SCAN was typically 30 to 50% narrower than HSE06's, which may itself be too wide."], "values": {"r²SCAN_gap_without_the_coupling_eV": 1.33, "r²SCAN_gap_with_the_coupling_eV": 1.34, "valence_top_at": "near k = (0.67, −0.33, 0.12)", "conduction_bottom_at": "near k = (0.46, 0.08, 0.08)", "valence_spin_splitting_meV": 0, "valence_spin_splitting_coefficient_α_eV_Å": 0, "conduction_spin_splitting_meV": 0, "conduction_spin_splitting_coefficient_α_eV_Å": 0}, "structure": {"cell": {"a": 5.024, "c": 8.596}, "sites": [["Rh", "2b", 0, 0, 0], ["Ge", "2c", "1/3", "2/3", 0.25], ["Sb", "2d", "2/3", "1/3", 0.25], ["O", "12i", 0.0133, 0.3553, 0.1297]], "relaxed_in": "r²SCAN", "starting_structure": "a calculated one from the Alexandria database"}, "ground_state": {"method": "r²SCAN", "program": "dft", "energy_above_hull_meV_per_atom": 93, "magnetic_order": "none"}, "notes_on_the_results": {"notes": ["Without the coupling, neither edge is a threefold level that lies clear of the other bands, so no split-off energy is given."]}, "run_times": {"this_property": ["r²SCAN+SOC single point with band energies (18 atoms, 75 k-points, with a search for the band edges over many further k-points): 21 s on 16 vCPUs (AMD EPYC)."]}}